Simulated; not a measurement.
{"material": "amorphous SiO₂/largely crystalline HfO₂ with an oxide layer of 50% Be and 50% Ra", "family": "dipole layers between amorphous silica and largely crystalline hafnia", "design": {"dopant": "Ra", "codopant": "Be", "share": 50}, "added_cations_1e14_per_cm2": {"Be": 3.63, "Ra": 3.63}, "method": "Learned potentials made this structure. NEP89 quenched the two films, and PET-MAD relaxed them, and then, with every mass set to 25 u, melted the middle of the stack at 5000 K, held it at 3200 K for 4.5 ps, cooled it to 1400 K in 9 ps and then to 100 K, and relaxed it. r²SCAN at 500 eV (PAW, Γ point, dipole correction) then relaxed it for up to 12 steps, towards 0.12 eV/Å. Atoms tagged 0 stayed where the potentials put them, and those tagged 2 moved as one body. The undoped stacks' and crystalline oxides' values were calculated beforehand in the DFT code, with the same PAW files. A threshold shift is the vacuum step of a blank, which is the same stack with a layer of HfO₂, less this stack's.", "check_against_measurements": "This method missed its check: for six elements, differences between mean shifts were 0.32 V off, where 0.25 was allowed and predicting no change gives 0.44. That supports a large change's direction, and not its size. The other quantities are unchecked. No measured shift was compared for Be. No measured shift was compared for Ra.", "limits": "There is no silicon channel, gate metal or fixed charge, and the layer was put at the interface by hand. The potentials have no explicit long-range electrostatics. PET-MAD's energies favour large dipoles more than r²SCAN's do, so it probably exaggerates differences between layers. The slab's free faces can set its gap. The melt's height is fixed by an assumed volume for each oxide, which the added thickness mostly repeats.", "note": "This is one small glass. Its step scatters from glass to glass by 0.6 to 1.2 V, depending on the layer, so only the mean of many is a prediction. A state's shares are as the DFT code divides it among the atoms, and another division would give other shares.", "zero_of_the_shifts": "The blank only adds HfO₂ to HfO₂, which should shift nothing, yet its vacuum step lies 0.26 ± 0.05 V from that of the stack with no layer, for an unknown cause. So the zero of these shifts is unsure by about that much, and those from the blank were mostly more negative than the measured ones.", "threshold_shift_of_all_cells_V": {"mean": -0.628, "standard_error": 0.077, "cells": 128, "mean_from_the_stack_with_no_layer": -0.363}, "r2SCAN": {"vacuum_step_hafnia_less_silica_eV": -1.78, "slab_gap_eV": 3.622, "highest_filled_state_shares": {"Si": 0.01, "O": 0.9, "Hf": 0.01, "Ra": 0.01, "Be": 0.07}, "lowest_empty_state_shares": {"Si": 0.0, "O": 0.46, "Hf": 0.53, "Ra": 0.01, "Be": 0.0}, "threshold_shift_V": -0.072, "largest_force_left_eV_per_angstrom": 0.082, "dopants": {"Be": {"effective_coordination_number": 3.47, "oxygen_bond_angstrom": 1.6, "share_of_its_oxygens_on_Si": 0.64, "share_of_its_oxygens_on_Hf": 0.55}, "Ra": {"effective_coordination_number": 6.82, "oxygen_bond_angstrom": 2.814, "share_of_its_oxygens_on_Si": 0.19, "share_of_its_oxygens_on_Hf": 0.89}}, "Si_O_Si_bridges": 41, "oxygens_on_one_Si": 14, "O_O_bonds": 0}, "structure_from_the_learned_potentials": {"cell_angstrom": [10.5, 10.5, 29.0], "elements": "Si Si Si O O O O O Si O O O O O O O O O Si O Si O O O Si O O O O O Si O Si O O Si Si O Si Si Si O O O Si O O O Si O O Si O Si Si O O O O O O O O Si O O O Si Si O Si Si Hf O O Hf Hf O Hf O O O O O O Hf O Hf O Hf Hf O O Hf Hf O O O O Hf O O Hf O O O O Hf Hf Hf O Hf O O O O O Hf O O O O O Hf O Hf Hf O Hf O O O Hf O Hf O O O O O Hf O O O Ra Be O Be O Ra O Be O O O Ra Be Ra O O", "tags": "1010001100100101101101001010101101011000111101100110110100011001010110001221222122211212222212121222111211211122111121211121212211112222212111211111111111111111", "positions_angstrom": [[6.61, 6.785, 13.829], [5.356, 6.507, 5.989], [5.479, 1.648, 9.321], [4.18, 5.397, 5.828], [1.628, 4.806, 5.757], [1.114, 8.47, 7.923], [4.623, 2.506, 10.409], [5.899, 6.536, 12.378], [8.049, 5.33, 6.201], [6.78, 2.412, 8.654], [2.079, 2.534, 9.819], [6.089, 2.103, 6.137], [2.906, 4.525, 8.052], [2.878, 1.024, 11.866], [0.042, 10.028, 6.125], [0.102, 4.092, 12.16], [8.087, 6.116, 13.988], [6.75, 5.894, 5.396], [2.932, 5.614, 9.333], [9.605, 8.346, 13.801], [1.043, 8.726, 6.331], [5.481, 8.129, 9.888], [2.514, 9.02, 5.772], [9.442, 9.755, 8.457], [0.718, 1.692, 9.587], [4.476, 9.098, 7.675], [0.896, 8.415, 10.494], [7.927, 3.803, 6.709], [3.37, 9.431, 10.58], [8.487, 1.21, 6.906], [9.551, 3.849, 10.929], [5.791, 0.221, 10.0], [0.017, 8.71, 9.081], [9.885, 6.616, 11.831], [3.513, 2.834, 6.116], [5.006, 9.47, 10.677], [3.13, 2.406, 11.061], [0.571, 7.324, 5.671], [4.574, 1.642, 6.489], [4.758, 7.742, 8.509], [7.001, 3.134, 12.538], [8.058, 3.623, 11.487], [6.646, 1.575, 12.493], [8.91, 8.463, 16.242], [0.358, 5.767, 6.11], [9.965, 2.446, 10.236], [0.955, 0.259, 10.35], [5.62, 6.753, 7.572], [9.351, 6.058, 8.635], [1.518, 5.82, 10.158], [9.249, 4.911, 9.749], [4.083, 9.208, 6.095], [4.098, 5.39, 10.551], [0.818, 6.923, 11.201], [9.804, 0.37, 7.329], [9.513, 7.469, 9.334], [4.896, 7.964, 5.37], [0.142, 5.61, 7.73], [4.504, 1.344, 8.093], [7.551, 3.394, 14.044], [1.805, 6.783, 12.527], [0.369, 1.413, 8.033], [4.37, 0.25, 5.671], [4.781, 5.34, 12.036], [9.456, 5.36, 5.374], [1.668, 9.417, 12.769], [3.315, 7.041, 8.676], [2.126, 10.144, 11.359], [8.431, 8.918, 14.761], [8.207, 6.273, 7.522], [3.06, 4.377, 6.429], [7.349, 2.369, 7.118], [1.537, 2.893, 16.629], [9.841, 5.328, 23.574], [6.344, 8.134, 23.629], [10.025, 5.136, 18.667], [1.094, 9.286, 23.198], [9.843, 0.078, 23.575], [8.092, 4.035, 23.203], [6.323, 1.48, 19.852], [1.093, 7.816, 21.808], [1.091, 5.291, 21.616], [2.842, 5.328, 23.569], [4.977, 0.702, 14.856], [2.536, 9.44, 19.201], [2.843, 1.452, 22.099], [5.598, 6.275, 14.971], [8.095, 9.285, 23.202], [6.34, 2.885, 23.63], [6.342, 1.449, 22.105], [1.092, 4.036, 23.198], [8.09, 2.564, 21.816], [5.022, 9.95, 18.432], [2.844, 6.702, 22.099], [7.43, 2.638, 18.4], [4.601, 0.041, 21.617], [5.414, 3.006, 18.088], [2.844, 8.138, 23.625], [4.598, 5.292, 21.618], [4.593, 4.035, 23.2], [3.012, 7.039, 19.975], [2.85, 1.586, 19.918], [1.172, 7.896, 19.397], [8.093, 7.815, 21.814], [8.091, 0.014, 14.717], [8.155, 1.035, 17.476], [8.092, 5.288, 21.619], [9.557, 1.02, 16.002], [1.676, 4.745, 13.228], [6.216, 0.032, 13.595], [4.595, 7.816, 21.811], [9.84, 1.449, 22.102], [1.119, 6.976, 17.635], [9.88, 1.382, 20.016], [0.3, 0.043, 14.892], [3.217, 1.973, 17.192], [8.092, 0.039, 21.62], [8.721, 4.436, 15.278], [6.342, 5.326, 23.576], [10.02, 6.721, 19.895], [6.968, 8.403, 14.165], [0.599, 1.185, 17.39], [1.091, 0.041, 21.616], [0.024, 7.189, 15.955], [9.846, 8.137, 23.626], [4.401, 8.638, 19.881], [4.596, 9.286, 23.2], [1.09, 2.564, 21.808], [0.977, 0.596, 19.37], [9.347, 5.679, 16.894], [10.085, 2.918, 15.634], [8.719, 3.874, 19.189], [6.344, 6.699, 22.103], [4.593, 2.566, 21.81], [9.842, 6.7, 22.101], [6.343, 0.076, 23.578], [2.844, 0.078, 23.568], [5.421, 9.442, 12.215], [2.841, 2.888, 23.623], [3.768, 5.481, 13.347], [4.533, 1.328, 18.829], [1.177, 4.089, 18.145], [9.843, 2.887, 23.627], [7.519, 3.699, 16.643], [3.217, 9.718, 16.029], [4.246, 6.666, 14.276], [2.832, 3.542, 12.152], [2.315, 8.026, 13.474], [5.623, 3.988, 12.388], [7.9, 9.362, 19.172], [3.711, 8.025, 14.149], [0.563, 9.32, 13.976], [10.459, 5.748, 14.486], [10.493, 9.393, 18.951], [1.349, 8.162, 14.882], [3.59, 4.508, 19.373], [9.52, 6.682, 13.297], [5.001, 3.361, 15.294], [5.95, 7.49, 19.76], [2.148, 3.906, 15.035]]}, "structure_after_r2SCAN": {"cell_angstrom": [10.5, 10.5, 29.0], "elements": "Si Si Si O O O O O Si O O O O O O O O O Si O Si O O O Si O O O O O Si O Si O O Si Si O Si Si Si O O O Si O O O Si O O Si O Si Si O O O O O O O O Si O O O Si Si O Si Si Hf O O Hf Hf O Hf O O O O O O Hf O Hf O Hf Hf O O Hf Hf O O O O Hf O O Hf O O O O Hf Hf Hf O Hf O O O O O Hf O O O O O Hf O Hf Hf O Hf O O O Hf O Hf O O O O O Hf O O O Ra Be O Be O Ra O Be O O O Ra Be Ra O O", "tags": "1010001100100101101101001010101101011000111101100110110100011001010110001221222122211212222212121222111211211122111121211121212211112222212111211111111111111111", "positions_angstrom": [[6.594, 6.875, 13.706], [5.356, 6.507, 5.989], [5.478, 1.657, 9.32], [4.18, 5.397, 5.828], [1.628, 4.806, 5.757], [1.114, 8.47, 7.923], [4.626, 2.537, 10.388], [5.903, 6.596, 12.258], [8.049, 5.33, 6.201], [6.78, 2.412, 8.654], [2.078, 2.557, 9.806], [6.089, 2.103, 6.137], [2.906, 4.525, 8.052], [2.907, 1.073, 11.86], [0.042, 10.028, 6.125], [0.102, 4.12, 12.129], [8.057, 6.186, 13.844], [6.75, 5.894, 5.396], [2.947, 5.611, 9.322], [9.56, 8.442, 13.704], [1.043, 8.726, 6.331], [5.46, 8.139, 9.89], [2.514, 9.02, 5.772], [9.442, 9.755, 8.457], [0.717, 1.717, 9.581], [4.476, 9.098, 7.675], [0.902, 8.453, 10.467], [7.927, 3.803, 6.709], [3.332, 9.499, 10.497], [8.487, 1.21, 6.906], [9.554, 3.86, 10.915], [5.789, 0.221, 9.98], [0.017, 8.71, 9.081], [9.904, 6.652, 11.757], [3.513, 2.834, 6.116], [4.961, 9.491, 10.648], [3.135, 2.457, 11.049], [0.571, 7.324, 5.671], [4.574, 1.642, 6.489], [4.758, 7.742, 8.509], [7.01, 3.134, 12.501], [8.057, 3.643, 11.45], [6.61, 1.592, 12.367], [8.757, 8.547, 16.123], [0.358, 5.767, 6.11], [9.954, 2.461, 10.21], [0.94, 0.307, 10.369], [5.62, 6.753, 7.572], [9.351, 6.058, 8.635], [1.551, 5.834, 10.171], [9.248, 4.917, 9.735], [4.083, 9.208, 6.095], [4.137, 5.37, 10.488], [0.844, 6.972, 11.169], [9.804, 0.37, 7.329], [9.516, 7.472, 9.321], [4.896, 7.964, 5.37], [0.142, 5.61, 7.73], [4.504, 1.344, 8.093], [7.594, 3.323, 14.002], [1.819, 6.902, 12.498], [0.369, 1.413, 8.033], [4.37, 0.25, 5.671], [4.81, 5.37, 11.975], [9.456, 5.36, 5.374], [1.659, 9.511, 12.748], [3.315, 7.041, 8.676], [2.132, 10.211, 11.345], [8.376, 9.048, 14.636], [8.207, 6.273, 7.522], [3.06, 4.377, 6.429], [7.349, 2.369, 7.118], [1.434, 3.278, 16.567], [9.418, 5.783, 23.281], [5.921, 8.59, 23.336], [10.009, 5.466, 18.612], [0.671, 9.741, 22.905], [9.42, 0.533, 23.282], [7.668, 4.491, 22.91], [6.085, 1.838, 19.669], [0.67, 8.272, 21.515], [0.668, 5.747, 21.323], [2.418, 5.784, 23.276], [4.942, 0.83, 14.751], [2.117, 9.893, 18.923], [2.42, 1.908, 21.806], [5.61, 6.36, 14.87], [7.672, 9.74, 22.91], [5.916, 3.341, 23.337], [5.919, 1.904, 21.812], [0.669, 4.492, 22.904], [7.667, 3.02, 21.523], [4.615, 10.557, 18.264], [2.42, 7.158, 21.806], [7.389, 2.926, 18.335], [4.178, 0.497, 21.324], [5.361, 3.513, 18.017], [2.42, 8.594, 23.332], [4.175, 5.748, 21.325], [4.17, 4.491, 22.907], [2.6, 7.567, 19.749], [2.442, 1.977, 19.676], [0.759, 8.348, 19.186], [7.67, 8.27, 21.52], [8.005, 0.128, 14.588], [8.054, 1.358, 17.238], [7.669, 5.744, 21.326], [9.437, 1.303, 15.772], [1.681, 4.874, 13.153], [6.138, 0.098, 13.515], [4.172, 8.272, 21.518], [9.417, 1.905, 21.809], [0.902, 7.291, 17.532], [9.422, 1.865, 19.689], [0.157, 0.15, 14.792], [3.155, 2.373, 16.978], [7.669, 0.495, 21.327], [8.676, 4.583, 15.157], [5.919, 5.782, 23.284], [9.617, 7.168, 19.642], [6.943, 8.487, 14.018], [0.495, 1.524, 17.163], [0.668, 0.497, 21.322], [-0.098, 7.338, 15.798], [9.423, 8.593, 23.333], [3.931, 9.268, 19.655], [4.173, 9.741, 22.907], [0.667, 3.02, 21.515], [0.579, 1.023, 19.146], [9.398, 5.763, 16.754], [10.1, 3.155, 15.394], [8.568, 4.331, 19.033], [5.921, 7.155, 21.81], [4.17, 3.022, 21.517], [9.419, 7.156, 21.808], [5.92, 0.531, 23.285], [2.421, 0.534, 23.275], [5.288, 9.461, 12.199], [2.418, 3.344, 23.33], [3.785, 5.582, 13.246], [4.234, 1.96, 18.712], [1.195, 4.462, 18.085], [9.42, 3.343, 23.334], [7.474, 3.949, 16.544], [2.912, 10.168, 15.876], [4.241, 6.764, 14.193], [2.835, 3.599, 12.126], [2.293, 8.125, 13.515], [5.658, 4.04, 12.379], [7.493, 9.699, 18.85], [3.663, 8.096, 14.221], [0.497, 9.418, 13.898], [10.427, 5.887, 14.338], [10.086, 9.838, 18.734], [1.284, 8.305, 14.819], [4.073, 5.754, 18.512], [9.515, 6.737, 13.203], [4.977, 3.474, 15.175], [5.364, 7.949, 19.335], [2.153, 4.251, 15.004]]}, "run_times": ["melt and quench of 2 cells with the learned potential PET-MAD, 64 runs (160 atoms): 2,158 to 6,108 s each on 4 vCPUs (AMD EPYC, Intel Xeon).", "r²SCAN relaxation, 128 runs (160 atoms): 242 to 1,417 s each on 16 vCPUs (AMD EPYC, Intel Xeon).", "HSE06 single point, 4 runs (160 atoms): 644 to 973 s each on 16 vCPUs (AMD EPYC, Intel Xeon)."]}